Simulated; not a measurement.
{"formula": "Cu2MnTe2", "space_group": "F-43m", "property": "effective masses", "method": {"name": "r²SCAN without spin–orbit coupling or phonons, as the bare bands' conductivity masses, averaged over each edge's carriers at 300 K", "program": "The DFT code and BoltzTraP2 26.3.1", "known_error": "We have no test on magnets, whose masses depend strongly on the functional."}, "notes": ["The distance to the next band is the least at one k-point, among the states within 0.1 eV of the edge.", "The masses are averaged over magnetic domains.", "Spin–orbit coupling on its heavy atoms can change the masses markedly.", "The moments are held in their order, which a real crystal may have lost at 300 K. Another order, even of nearly the same energy, can halve or double a heavy mass.", "The remaining notes are on the crystal's structure and ground state.", "With spin–orbit coupling a gap in r²SCAN is usually too narrow, so it needn't be nearer the real one than the gap without.", "r²SCAN can choose the wrong magnetic order, or give one to a crystal that really has none."], "caution": "Some of these results are doubtful; see the notes after them.", "structure": {"cell": {"a": 12.035}, "sites": [["Cu", "4a", 0, 0, 0], ["Cu", "4c", 0.25, 0.25, 0.25], ["Cu", "24f", 0.2484, 0, 0], ["Mn", "16e", 0.6259, 0.6259, 0.6259], ["Te", "16e", 0.3729, 0.3729, 0.3729], ["Te", "16e", 0.8711, 0.8711, 0.8711]], "relaxed_in": "r²SCAN", "starting_structure": "a calculated one from the Materials Project"}, "values": {"electron_mass_mₑ": 1.6, "electron_density_of_states_mass_mₑ": 4.6, "effective_density_of_conduction_states_at_300_K_per_cm3": 2.5e+20, "distance_to_the_next_conduction_band_of_its_spin_eV": 0.0, "hole_mass_mₑ": 0.5, "hole_density_of_states_mass_mₑ": 1.3, "effective_density_of_valence_states_at_300_K_per_cm3": 3.8e+19, "distance_to_the_next_valence_band_of_its_spin_eV": 0.0}, "ground_state": {"method": "r²SCAN", "program": "dft", "energy_above_hull_meV_per_atom": 39, "magnetic_order": "antiferromagnetic"}, "notes_on_the_results": {"notes": ["The gap of these bands, 0.80 eV, is well under HSE06's, 1.52, but HSE06 can overstate the gaps of such compounds, so either may be the nearer.", "The magnetic cell is twice as large as the crystal's primitive cell. That folds the bands, so the next band can be the same one, brought from another wavevector.", "The remaining notes are on the crystal's structure and ground state.", "In its magnetic order, a distortion strains the crystal by up to 0.3% and shifts atoms by up to 0.01 Å, which is averaged out in the structure that is given.", "The ground state's band edges weren't searched for again with spin–orbit coupling, so its gap with that may be too wide.", "Without a U, the gap in r²SCAN of a compound with moments on an open d shell can be several times too narrow."]}, "run_times": {"this_property": ["r²SCAN single point with band energies, 13 runs (40 atoms, 54 k-points, spin-polarised): from 86 s (bands at 1 k-point) to 8.4 min (bands at 122 k-points) on 16 vCPUs (AMD EPYC), summing to 83 min.", "BoltzTraP2, band interpolation and Boltzmann transport (40 atoms, 30 bands, 609 irreducible k-points): 16 s on 4 vCPUs (AMD EPYC).", "Together these used 22 vCPU-hours."]}}